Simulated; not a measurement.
{"formula": "Na3DyCl6", "space_group": "P2_1/c", "property": "point defect", "of": {"defect": "Mg on Na's site", "site_is_one_of": [["Na", "2a", 0, 0, 0], ["Na", "4e", 0.2077, 0.0882, 0.7418]]}, "method": {"name": "HSE06 supercell at one k-point, with the atoms held where r²SCAN+rVV10 left them after a search in PBEsol, and corrected for its size", "program": "VASP 6.6.1, with our DFT code for the band gap and the permittivities, and pydefect 0.10.1 for the correction"}, "notes": ["Charges from +1 to −1 were calculated, in a supercell of 60 atoms whose images lie 9.9 Å apart. There, at one mean-value k-point, away from Γ, VASP relaxed twelve defect structures with PBEsol, and then, with r²SCAN+rVV10, the best at each charge that the defect held. A relaxation stops, often at its first step in the second functional, once it is predicted to gain under 4 meV more in the first or 8 meV in the second, and that gain is counted. One that runs out of steps may have up to 50 meV left. The size correction (after Kumagai and Oba) uses a static permittivity taken as 7 to 40 by axis. In our DFT code's perturbation theory with r²SCAN a polar vibration is too near zero in frequency to fix the permittivity, and that vibration is taken as real and very soft.", "This Mg has its usual valence at a charge of +1, so at −1 the last electrons may be trapped on the host's atoms beside it, or lie in its own 3s shell. Only the nearest neighbours are listed, so longer bonds may be left out.", "The remaining notes are on the crystal's structure and ground state.", "Dy is calculated as trivalent, with its 4f electrons held in the core, so their moment and levels are left out. Its PAW file is pslibrary's, regenerated with an added f projector that was set by agreement with VASP.", "The gap in r²SCAN+rVV10 is usually too narrow, but the 4f levels that are left out, above all Pr's and Tb's, can really lie inside a wide gap, and make the real one narrower still."], "caution": "Some of these results are doubtful; see the notes after them.", "values": {"host_band_gap_eV": 6.77, "stable_charges": [1, -1], "further_charges_may_be_stable": true, "transition_levels": [{"charges": "+1/-1", "above_valence_band_eV": 6.07, "below_conduction_band_eV": 0.69}]}, "structure": {"cell": {"a": 6.7, "b": 7.226, "c": 11.932, "beta": 122.89}, "sites": [["Na", "2a", 0, 0, 0], ["Na", "4e", 0.2077, 0.0882, 0.7418], ["Dy", "2d", 0.5, 0, 0.5], ["Cl", "4e", 0.1114, 0.1802, 0.4313], ["Cl", "4e", 0.2518, 0.6917, 0.4205], ["Cl", "4e", 0.4052, 0.0625, 0.2576]], "relaxed_in": "r²SCAN+rVV10", "starting_structure": "a measured one from the Crystallography Open Database"}, "ground_state": {"method": "r²SCAN+rVV10", "program": "our DFT code", "energy_above_hull_meV_per_atom": 7, "magnetic_order_without_4f_moments": "none"}, "notes_on_the_results": {"notes": ["VASP then ran HSE06 on three of the defect's structures and on the perfect cell, with the atoms held. Those are the states that were stable in r²SCAN or might become so, and the hybrid hasn't tested any other charge. The valence-band top is the perfect cell's highest level, moved by r²SCAN's step from its k-point to the true top, and the gap of 6.8 eV is HSE06's by our DFT code. The 4f electrons of Dy are held in the core, so any band edge, level or trapping that they would bring is left out.", "As the Fermi level rises through the gap, the defect's charge goes from +1 to −1. (+1/−1) lies 6.07 eV above the valence-band top and 0.69 eV below the conduction-band bottom. It takes more than one electron at once, but there the charge 0 lies 0.04 eV higher, so near that a negative U isn't shown.", "Counting from the valence-band top, the study from r²SCAN+rVV10's energies, in the same gap, has (+1/0) at 5.36 eV. That study's energy at a charge of 0 isn't plain r²SCAN's, whose self-interaction tends to spread a carrier. The trapped electron's energy is taken from its orbital, as calculated in the same structure without that carrier.", "At a charge of +1, it has 6 Cl at 2.50 to 2.56 Å, where Na had 6 Cl at 2.69 to 2.82 Å. At a charge of −1, it has 6 Cl at 3.10 to 3.27 Å, where Na had 6 Cl at 2.69 to 2.82 Å, and 4 Cl atoms have moved 0.6 to 0.8 Å off their sites.", "With self-interaction taken out, the study in r²SCAN traps an electron 1.41 eV from the conduction-band bottom, at a charge of 0. Methods can differ by half an eV or more on such a carrier, even on one structure.", "It didn't settle on every site, so a lower one may have been missed.", "No starting structure put a second electron into the first one's distortion, so a state with two may lie lower than any here, which would deepen its level or add one.", "HSE06 often makes so wide a gap too narrow, by a few tenths of an eV or, in the widest, by over 2 eV, so levels may lie further from one edge or both than is given, and one just inside the true gap may be missed."], "on_the_method": {"known_error": "Twenty donors' levels were 0.13 eV from measured ones on average, but the eight deeper than 0.1 eV were 0.3 off and the worst 1.2."}}, "run_times": {"this_property": ["Our DFT code, r²SCAN single point (20 atoms, 24 k-points): 13 s on 4 vCPUs (Intel Xeon).", "Our DFT code, r²SCAN single point (20 atoms, 90 k-points): 13 s on 16 vCPUs (Intel Xeon).", "Our DFT code, r²SCAN single point with band energies, 2 runs (20 atoms, 24 k-points): 7 s (bands at 51 k-points) and 10 s (bands at 24 k-points) on 16 vCPUs.", "Our DFT code, r²SCAN single point with band energies (20 atoms, 40 k-points, bands at 4 k-points): 23 s on 4 vCPUs (Intel Xeon).", "Our DFT code, HSE06 single point with band energies (20 atoms, 12 k-points, bands at 3 k-points): 85 s on 16 vCPUs (Intel Xeon).", "Our DFT code, r²SCAN DFPT Γ-point phonons, permittivity and Born charges with their ground state (20 atoms, 24 k-points, 96-point k-mesh for the field's response in a reduced basis): 10 min on 16 vCPUs (Intel Xeon).", "pydefect, finite-size charge corrections, 21 runs: 2 to 4 s each on 4 vCPUs (AMD EPYC), summing to 56 s.", "Its runs, timed or not, include those on the perfect crystal, and the semilocal search for the defect's structures."]}}